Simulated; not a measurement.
{"property": "migration barrier of a dopant or an impurity", "host": "Ag", "host_structure": "fcc", "guest": "Cr", "defect": "Cr on a site of Ag, paired with a vacancy of Ag", "definition": "The highest point of the lowest path that was found on which the guest can travel without end in at least one direction, counted from the defect's lowest form (a form is a relaxed local minimum). As for diffusion in equilibrium, the path needn't pass through that form, though a guest that starts there has to get out of it first. Only paths on which the vacancy stays within 4.2 Å of the guest's site count, so the path has any way that the vacancy needs round the guest as well as their exchange. It leaves out the energy to form the vacancy.", "method": "Plane-wave PAW DFT in our DFT code, on the host's r²SCAN lattice, with the supercell fixed and all atoms free. Forms were relaxed from many starts and joined by climbing-image elastic bands, in r²SCAN at 420 eV, in 108 sites with 2×2×2 k-points. In all it took 7 relaxations and 7 bands in r²SCAN. r²SCAN's barrier is from single points on the deciding structures, at 520 eV with 4×4×4 k-points. The moments were free, from one start in which none was reversed. There is no zero-point, thermal, spin–orbit or added dispersion term.", "known_errors": "r²SCAN missed 10 measured activation energies of solutes in Cu and Al by 0.23 eV on average (at worst 0.56 too low). No other host was checked. The search can miss a lower form or path. A second one, with other random starts and twice the effort, moved 3 of 97 barriers by over 0.1 eV. VASP, on the same structures, came within 0.02 eV of 18 r²SCAN barriers of closed-shell defects in hosts with a gap, on average, and 0.11 at worst.", "migration_barrier_eV": {"r2SCAN": 0.67}, "r2SCAN_barrier_is_for_travel": "in all three dimensions", "highest_hop_in_which_the_guest_moves": {"top_over_the_lowest_form_eV": {"r2SCAN": 0.67}, "top_over_its_own_lower_end_in_r2SCAN_as_relaxed_eV": 0.57}, "diffusion_by_thermal_vacancies": {"about": "The activation energy is the formation energy, less the binding (positive if they attract), plus the migration barrier, all in r²SCAN.", "r2SCAN_vacancy_formation_eV": 0.86, "r2SCAN_binding_of_the_lowest_pair_eV": 0.0, "r2SCAN_activation_energy_eV": 1.53}, "directions": {"about": "These are r²SCAN's as relaxed, and those by extent count from form A. Directions and planes are in the conventional cell, and stand for their equivalents, which together may span more dimensions than one path does. All but the lowest had a lighter search, and so are upper bounds.", "r2SCAN_barriers_by_extent_of_travel_eV": {"in all three dimensions": 0.63}}, "path": {"about": "Structures and energies here are r²SCAN's as relaxed, before the final single points, and energies count from form A. A letter stands for all of a form's copies by symmetry, and a hop may be taken either way. Up to five of the lowest forms are listed, with those on the path. Other atoms than those named may lie well off their sites.", "forms": {"A": {"r2SCAN_energy_eV": 0.0, "is": "Cr on a site of Ag, with a site of Ag empty 4.1 Å from its own. Nearest to the guest are 12 Ag at 2.89 Å."}, "B": {"r2SCAN_energy_eV": 0.06, "is": "Cr on a site of Ag, with a site of Ag empty 2.9 Å from its own. Nearest to the guest are 11 Ag at 2.86 to 2.93 Å."}}, "hops": [{"hop": 1, "between": ["B", "A"], "largest_moves": "Ag by 2.8 Å", "r2SCAN_energies_along_it_eV": [0.06, 0.17, 0.4, 0.6, 0.57, 0.37, 0.11, 0.0]}, {"hop": 2, "between": ["B", "B"], "largest_moves": "Cr by 2.8 Å", "r2SCAN_energies_along_it_eV": [0.06, 0.17, 0.41, 0.63, 0.6, 0.41, 0.17, 0.06], "is_the_highest": true}], "a_sequence_of_hops_that_repeats": [1, 2, 1], "at_the_highest_saddle": "Nearest to the guest are 4 Ag at 2.68 Å and 4 Ag at 3.11 Å."}, "r2SCAN_as_relaxed_by_sites_in_the_supercell_eV": {"108": 0.63}, "structures": {"about": "The cells are the host's r²SCAN ones. The atoms are those within 4.5 Å of the guest, in Å from it, as r²SCAN relaxed them. The saddle needn't lie beside the lowest form.", "space_group": "Fm-3m (225)", "conventional_cell_ang": [[4.104, 0.0, 0.0], [0.0, 4.104, 0.0], [0.0, 0.0, 4.104]], "supercell_ang": [[0.0, -12.311, 0.0], [-12.311, 0.0, 0.0], [0.0, 0.0, -12.311]], "lowest_form": ["Cr 0.00 0.00 0.00", "Ag -0.01 2.04 -2.04", "Ag -0.01 2.04 2.04", "Ag -0.01 -2.04 -2.04", "Ag -0.01 -2.04 2.04", "Ag -2.07 0.00 2.02", "Ag -2.07 2.02 0.00", "Ag -2.07 0.00 -2.02", "Ag -2.07 -2.02 0.00", "Ag 2.05 0.00 -2.04", "Ag 2.05 2.04 0.00", "Ag 2.05 -2.04 0.00", "Ag 2.05 0.00 2.04", "Ag 0.00 0.00 4.10", "Ag 0.00 0.00 -4.10", "Ag 0.00 4.10 0.00", "Ag 0.00 -4.10 0.00", "Ag 4.11 0.00 0.00"], "highest_saddle": ["Cr 0.00 0.00 0.00", "Ag -1.06 -1.06 -2.22", "Ag -1.06 -1.06 2.22", "Ag 1.06 1.06 -2.22", "Ag 1.06 1.06 2.22", "Ag 0.96 2.96 0.00", "Ag -2.96 -0.96 0.00", "Ag 2.96 0.96 0.00", "Ag -0.96 -2.96 0.00", "Ag -1.01 3.03 2.04", "Ag -1.01 3.03 -2.04", "Ag 3.03 -1.01 2.04", "Ag -3.03 1.01 2.04", "Ag -3.03 1.01 -2.04", "Ag 3.03 -1.01 -2.04", "Ag 1.01 -3.03 2.04", "Ag 1.01 -3.03 -2.04", "Ag -3.03 3.03 0.00", "Ag 3.03 -3.03 0.00", "Ag -1.04 1.04 -4.16", "Ag -1.04 1.04 4.16", "Ag 1.04 -1.04 -4.16", "Ag 1.04 -1.04 4.16"]}, "warnings_in_any_run_including_those_set_aside": {"cutoff_below_recommended": "The cutoff of 420 eV is below the recommended 500 eV."}, "run_times": ["a stretch of the search, which is many r²SCAN relaxations and elastic bands, in our DFT code, 2 runs (107 atoms): 2,604 to 6,784 s each on 32 vCPUs (Intel Xeon).", "r²SCAN single point, at the higher cutoff and on the finer mesh, in our DFT code, 4 runs (107 atoms): 481 to 558 s each on 32 vCPUs (AMD EPYC).", "r²SCAN relaxation and single point of a cell without the pair, in our DFT code, 2 runs (107 to 108 atoms): 594 to 624 s each on 16 vCPUs (AMD EPYC).", "r²SCAN relaxation and single point of a cell without the pair, in our DFT code (108 atoms): 641 s on 32 vCPUs (AMD EPYC)."]}